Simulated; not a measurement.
{"formula": "CsNaCdS2", "space_group": "I-4m2", "property": "refractive index and optical absorption", "method": {"name": "r²SCAN+rVV10 by independent particles, moved to HSE06's gap, without excitons, local fields, phonons or spin–orbit coupling", "program": "dft", "known_error": "In our tests on 54 crystals with direct gaps over 1.2 eV, it missed the refractive index measured below the gap by 3% on average, while Abbe numbers were about a quarter too high, and absorption near the edge was often only half the measured."}, "notes": ["The onsets share the error of HSE06's gap. In our tests on 150 semiconductors to which it gave 1 to 4 eV, HSE06 missed the measured gap by 0.3 eV on average, and was up to about 1 eV too narrow in ionic ones.", "The remaining notes are on the crystal's structure and ground state.", "The gap in r²SCAN+rVV10 is typically 20 to 30% too narrow, by our tests."], "values": {"refractive_index_at_long_wavelengths": 2.09, "electronic_permittivity": 4.36, "refractive_index_at_589_nm": 2.2, "refractive_index_at_589_nm_by_polarisation": {"across c": 2.21, "along c": 2.17}, "birefringence_at_long_wavelengths": 0.04, "birefringence_at_589_nm": 0.042, "abbe_number": 11, "onset_of_direct_absorption_at_1_per_μm_eV": 2.86, "onset_above_band_gap_eV": 0.1, "onset_of_direct_absorption_at_10_per_μm_eV": 3.74, "direct_absorption_at_589_nm_per_μm": 0, "efficiency_of_an_ideal_solar_cell_0.5_μm_thick_by_direct_absorption_percent": 6.4}, "structure": {"cell": {"a": 4.395, "c": 14.125}, "sites": [["Cs", "2a", 0, 0, 0], ["Na", "2c", 0, 0.5, 0.25], ["Cd", "2d", 0, 0.5, 0.75], ["S", "4e", 0, 0, 0.3529]], "relaxed_in": "r²SCAN+rVV10", "starting_structure": "a calculated one from the Open Quantum Materials Database"}, "ground_state": {"method": "r²SCAN+rVV10", "program": "dft", "energy_above_hull_meV_per_atom": 2, "magnetic_order": "none"}, "notes_on_the_results": {"notes": ["Every transition is moved up by 0.55 eV, which makes the least direct gap 2.76 eV, as in HSE06. That is also its band gap.", "The transition across r²SCAN+rVV10's least direct gap, at Γ, is allowed: its Kane energy 2|p|²/m is 1.92 eV, as a mean over polarisations (0.00 across c and 5.8 along c).", "Some polarisation reaches 1 per μm at 2.77 eV, and at 2.95 eV all of them do, a spread of 0.18 eV. By axis, it is first reached at 2.95 eV across c and 2.77 eV along c.", "Up to 10 eV, the mean ε₂, smoothed by 0.1 eV, has peaks of 5.5 at 4.8 eV, 7.0 at 6.9 eV and 4.8 at 8.3 eV.", "Sunlight (AM1.5G) offers 3.4 mA/cm² above the band gap of 2.76 eV, of which a film 500 nm thick on a mirror, with no reflection at its front, absorbs 2.8. With only the radiative loss of a perfect absorber with that gap, a film's efficiency would be 6.4%."]}, "run_times": {"this_property": ["HSE06 single point with band energies (5 atoms, 64 k-points, bands at 1 k-point): 10 s on 16 vCPUs (Intel Xeon).", "r²SCAN+rVV10 single point with independent-particle optics (5 atoms, 147 k-points, 51 bands, k·p interpolation between the k-points): 25 s on 4 vCPUs (Intel Xeon).", "r²SCAN+rVV10 single point with independent-particle optics (5 atoms, 147 k-points, 1 k-point for the optics, 10 empty bands): 18 s on 4 vCPUs (Intel Xeon).", "Together these used 5.5 vCPU-minutes."]}}